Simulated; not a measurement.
{"series": "Responses to fields and strains: HfO2 with 1 Ca on cation sites and 1 anion vacancy, in a cell of 32 formula units, as a (001) film", "what_changes": "the strain", "about": "These values are gathered from the members' own records, and the series may have further members that aren't given here. A pair of members is compared in the methods that have both. The methods disagree on it if two put it in opposite orders, each by more than any stated margin, and it's otherwise too close to tell if one is within that margin. Signs are counted likewise. A percentage is null where the mean size is within the margin. Agreement between methods doesn't show that they're right.", "quantities": [{"quantity": "the polar phase's static permittivity normal to the film", "methods_and_checks": ["DFT, for one domain at 0 K, from structures that the learned potential PET-MAD proposed. Each functional has its own relaxations. Against measurements, the static permittivity of stress-free cells in r²SCAN+rVV10 had errors of −31 to +145% (8 values) in HfO2 and its alloys and −11 to +27% (6 values) in ZrO2 and its alloys."], "members": [{"member": "-3%", "r²SCAN+rVV10": 21.1, "r²SCAN": 21.4, "PBEsol": 21.9, "LDA": 21.1}, {"member": "-2%", "r²SCAN+rVV10": 21.0, "r²SCAN": 21.4, "PBEsol": 21.9, "LDA": 21.0}, {"member": "-1%", "r²SCAN+rVV10": 21.3, "r²SCAN": 21.8, "PBEsol": 22.2, "LDA": 21.1}, {"member": "0%", "r²SCAN+rVV10": 21.7, "r²SCAN": 22.4, "PBEsol": 22.7, "LDA": 21.4}, {"member": "1%", "r²SCAN+rVV10": 22.6, "r²SCAN": 23.5, "PBEsol": 23.6, "LDA": 22.0}, {"member": "2%", "r²SCAN+rVV10": 23.9, "r²SCAN": 25.4, "PBEsol": 25.1, "LDA": 23.0}, {"member": "3%", "r²SCAN+rVV10": 26.4, "PBEsol": 27.9, "LDA": 24.6}], "agreement": {"margin": 0.2, "all methods": {"on_each_member's_sign": {"agree": 7, "disagree": 0}, "on_each_pair's_order": {"agree": 18, "disagree": 0, "too_close_to_tell": 3}}, "PBEsol against r²SCAN+rVV10": {"on_each_member's_sign": {"agree": 7, "disagree": 0}, "on_each_pair's_order": {"agree": 19, "disagree": 0, "too_close_to_tell": 2}, "mean_difference": 1.04, "mean_absolute_difference_as_percent_of_the_mean_size": 4.6, "mean_absolute_difference_in_changes_between_members_as_percent_of_their_mean_size": 12.1}, "LDA against r²SCAN+rVV10": {"on_each_member's_sign": {"agree": 7, "disagree": 0}, "on_each_pair's_order": {"agree": 18, "disagree": 0, "too_close_to_tell": 3}, "mean_difference": -0.543, "mean_absolute_difference_as_percent_of_the_mean_size": 2.4, "mean_absolute_difference_in_changes_between_members_as_percent_of_their_mean_size": 32.9}, "r²SCAN against r²SCAN+rVV10": {"on_each_member's_sign": {"agree": 6, "disagree": 0}, "on_each_pair's_order": {"agree": 13, "disagree": 0, "too_close_to_tell": 2}, "mean_difference": 0.717, "mean_absolute_difference_as_percent_of_the_mean_size": 3.3, "mean_absolute_difference_in_changes_between_members_as_percent_of_their_mean_size": 39.7}}}, {"quantity": "the polar phase's e33, in C/m²", "methods_and_checks": ["DFT, for one domain at 0 K, from structures that the learned potential PET-MAD proposed. Each functional has its own relaxations. Signs are for an axis along the polarisation, as counted from the fluorite structure. This quantity wasn't checked against measurements in HfO2 or ZrO2."], "members": [{"member": "-3%", "r²SCAN+rVV10": -0.48, "r²SCAN": -0.27, "PBEsol": -0.38, "LDA": -0.59}, {"member": "-2%", "r²SCAN+rVV10": -0.76, "r²SCAN": -0.58, "PBEsol": -0.68, "LDA": -0.86}, {"member": "-1%", "r²SCAN+rVV10": -1.03, "r²SCAN": -0.87, "PBEsol": -0.95, "LDA": -1.11}, {"member": "0%", "r²SCAN+rVV10": -1.3, "r²SCAN": -1.17, "PBEsol": -1.22, "LDA": -1.36}, {"member": "1%", "r²SCAN+rVV10": -1.59, "r²SCAN": -1.52, "PBEsol": -1.52, "LDA": -1.62}, {"member": "2%", "r²SCAN+rVV10": -1.95, "r²SCAN": -2.02, "PBEsol": -1.9, "LDA": -1.91}, {"member": "3%", "r²SCAN+rVV10": -2.54, "PBEsol": -2.52, "LDA": -2.29}], "agreement": {"margin": 0.015, "all methods": {"on_each_member's_sign": {"agree": 7, "disagree": 0}, "on_each_pair's_order": {"agree": 21, "disagree": 0}}, "PBEsol against r²SCAN+rVV10": {"on_each_member's_sign": {"agree": 7, "disagree": 0}, "on_each_pair's_order": {"agree": 21, "disagree": 0}, "mean_difference": 0.0686, "mean_absolute_difference_as_percent_of_the_mean_size": 5.0, "mean_absolute_difference_in_changes_between_members_as_percent_of_their_mean_size": 3.4}, "LDA against r²SCAN+rVV10": {"on_each_member's_sign": {"agree": 7, "disagree": 0}, "on_each_pair's_order": {"agree": 21, "disagree": 0}, "mean_difference": -0.0129, "mean_absolute_difference_as_percent_of_the_mean_size": 6.9, "mean_absolute_difference_in_changes_between_members_as_percent_of_their_mean_size": 15.5}, "r²SCAN against r²SCAN+rVV10": {"on_each_member's_sign": {"agree": 6, "disagree": 0}, "on_each_pair's_order": {"agree": 15, "disagree": 0}, "mean_difference": 0.113, "mean_absolute_difference_as_percent_of_the_mean_size": 11.5, "mean_absolute_difference_in_changes_between_members_as_percent_of_their_mean_size": 17.4}}}, {"quantity": "the polar phase's d33 with its plane clamped, in pm/V", "methods_and_checks": ["DFT, for one domain at 0 K, from structures that the learned potential PET-MAD proposed. Each functional has its own relaxations. Signs are for an axis along the polarisation, as counted from the fluorite structure. This quantity wasn't checked against measurements in HfO2 or ZrO2."], "members": [{"member": "-3%", "r²SCAN+rVV10": -1.08, "r²SCAN": -0.62, "PBEsol": -0.9, "LDA": -1.31}, {"member": "-2%", "r²SCAN+rVV10": -1.78, "r²SCAN": -1.35, "PBEsol": -1.64, "LDA": -2.0}, {"member": "-1%", "r²SCAN+rVV10": -2.49, "r²SCAN": -2.09, "PBEsol": -2.39, "LDA": -2.7}, {"member": "0%", "r²SCAN+rVV10": -3.26, "r²SCAN": -2.94, "PBEsol": -3.21, "LDA": -3.44}, {"member": "1%", "r²SCAN+rVV10": -4.19, "r²SCAN": -4.01, "PBEsol": -4.19, "LDA": -4.29}, {"member": "2%", "r²SCAN+rVV10": -5.47, "r²SCAN": -5.8, "PBEsol": -5.57, "LDA": -5.35}, {"member": "3%", "note": "Its own record lists a doubt. The polar phase's softest strain has a modulus of 40 GPa in r²SCAN+rVV10, 33 GPa in PBEsol and 58 GPa in LDA, so the constants d that involve it are uncertain.", "r²SCAN+rVV10": -8.37, "PBEsol": -9.06, "LDA": -6.92}], "agreement": {"margin": 0.05, "all methods": {"on_each_member's_sign": {"agree": 7, "disagree": 0}, "on_each_pair's_order": {"agree": 21, "disagree": 0}}, "PBEsol against r²SCAN+rVV10": {"on_each_member's_sign": {"agree": 7, "disagree": 0}, "on_each_pair's_order": {"agree": 21, "disagree": 0}, "mean_difference": -0.0457, "mean_absolute_difference_as_percent_of_the_mean_size": 4.7, "mean_absolute_difference_in_changes_between_members_as_percent_of_their_mean_size": 10.3}, "LDA against r²SCAN+rVV10": {"on_each_member's_sign": {"agree": 7, "disagree": 0}, "on_each_pair's_order": {"agree": 21, "disagree": 0}, "mean_difference": 0.09, "mean_absolute_difference_as_percent_of_the_mean_size": 9.4, "mean_absolute_difference_in_changes_between_members_as_percent_of_their_mean_size": 18.8}, "r²SCAN against r²SCAN+rVV10": {"on_each_member's_sign": {"agree": 6, "disagree": 0}, "on_each_pair's_order": {"agree": 15, "disagree": 0}, "mean_difference": 0.243, "mean_absolute_difference_as_percent_of_the_mean_size": 11.6, "mean_absolute_difference_in_changes_between_members_as_percent_of_their_mean_size": 16.0}}}, {"quantity": "the monoclinic phase's static permittivity normal to the film, with its long axis (when stress-free) along the film's normal and its twofold axis in the film's plane", "methods_and_checks": ["DFT, for one domain at 0 K, from structures that the learned potential PET-MAD proposed. Each functional has its own relaxations. Against measurements, the static permittivity of stress-free cells in r²SCAN+rVV10 had errors of −31 to +145% (8 values) in HfO2 and its alloys and −11 to +27% (6 values) in ZrO2 and its alloys."], "members": [{"member": "-3%", "r²SCAN+rVV10": 14.3, "r²SCAN": 14.5, "PBEsol": 14.9, "LDA": 14.2}, {"member": "-2%", "r²SCAN+rVV10": 14.3, "r²SCAN": 14.6, "PBEsol": 14.9, "LDA": 14.2}, {"member": "-1%", "r²SCAN+rVV10": 14.4, "r²SCAN": 14.7, "PBEsol": 15.0, "LDA": 14.3}, {"member": "0%", "r²SCAN+rVV10": 14.6, "r²SCAN": 15.0, "PBEsol": 15.3, "LDA": 14.5}, {"member": "1%", "r²SCAN+rVV10": 14.9, "r²SCAN": 15.4, "PBEsol": 15.7, "LDA": 14.7}], "agreement": {"margin": 0.2, "all methods": {"on_each_member's_sign": {"agree": 5, "disagree": 0}, "on_each_pair's_order": {"agree": 5, "disagree": 0, "too_close_to_tell": 5}}, "r²SCAN against r²SCAN+rVV10": {"on_each_member's_sign": {"agree": 5, "disagree": 0}, "on_each_pair's_order": {"agree": 6, "disagree": 0, "too_close_to_tell": 4}, "mean_difference": 0.34, "mean_absolute_difference_as_percent_of_the_mean_size": 2.3, "mean_absolute_difference_in_changes_between_members_as_percent_of_their_mean_size": 46.7}, "PBEsol against r²SCAN+rVV10": {"on_each_member's_sign": {"agree": 5, "disagree": 0}, "on_each_pair's_order": {"agree": 6, "disagree": 0, "too_close_to_tell": 4}, "mean_difference": 0.66, "mean_absolute_difference_as_percent_of_the_mean_size": 4.6, "mean_absolute_difference_in_changes_between_members_as_percent_of_their_mean_size": 33.3}, "LDA against r²SCAN+rVV10": {"on_each_member's_sign": {"agree": 5, "disagree": 0}, "on_each_pair's_order": {"agree": 5, "disagree": 0, "too_close_to_tell": 5}, "mean_difference": -0.12, "mean_absolute_difference_as_percent_of_the_mean_size": 0.8, "mean_absolute_difference_in_changes_between_members_as_percent_of_their_mean_size": 13.3}}}, {"quantity": "the tetragonal phase's static permittivity normal to the film, with its fourfold axis in the film's plane", "methods_and_checks": ["DFT, for one domain at 0 K, from structures that the learned potential PET-MAD proposed. Each functional has its own relaxations. Against measurements, the static permittivity of stress-free cells in r²SCAN+rVV10 had errors of −31 to +145% (8 values) in HfO2 and its alloys and −11 to +27% (6 values) in ZrO2 and its alloys."], "members": [{"member": "-2%", "r²SCAN+rVV10": 68.4, "r²SCAN": 88.8, "PBEsol": 74.7, "LDA": 56.0}, {"member": "-1%", "note": "In r²SCAN the tetragonal cell has distorted with the cell's own period, and only 29% of the Hf and Zr that could have eight bonds keep them. That can halve its permittivity. The other methods are in a less distorted form. The tetragonal phase's ions don't respond linearly to fields of ±1 MV/cm in r²SCAN+rVV10, so its linear values may hold only for much smaller ones.", "r²SCAN+rVV10": 94.7, "r²SCAN": 36.8, "PBEsol": 107.1, "LDA": 70.3}, {"member": "0%", "note": "In r²SCAN the tetragonal cell has distorted with the cell's own period, and only 44% of the Hf and Zr that could have eight bonds keep them. That can halve its permittivity. The other methods are in a less distorted form. The tetragonal phase's ions don't respond linearly to fields of ±1 MV/cm in r²SCAN+rVV10, so its linear values may hold only for much smaller ones. The tetragonal phase's atoms moved further after its cell was relaxed, which leaves a stress of 0.4 GPa in r²SCAN.", "r²SCAN+rVV10": 233.4, "r²SCAN": 56.6, "PBEsol": 196.6, "LDA": 100.8}], "agreement": {"margin": 0.6, "all methods": {"on_each_member's_sign": {"agree": 3, "disagree": 0}, "on_each_pair's_order": {"agree": 1, "disagree": 2}}, "r²SCAN against r²SCAN+rVV10": {"on_each_member's_sign": {"agree": 3, "disagree": 0}, "on_each_pair's_order": {"agree": 1, "disagree": 2}, "mean_difference": -71.4, "mean_absolute_difference_as_percent_of_the_mean_size": 64.3, "mean_absolute_difference_in_changes_between_members_as_percent_of_their_mean_size": 119.5}, "PBEsol against r²SCAN+rVV10": {"on_each_member's_sign": {"agree": 3, "disagree": 0}, "on_each_pair's_order": {"agree": 3, "disagree": 0}, "mean_difference": -6.03, "mean_absolute_difference_as_percent_of_the_mean_size": 14.0, "mean_absolute_difference_in_changes_between_members_as_percent_of_their_mean_size": 29.8}, "LDA against r²SCAN+rVV10": {"on_each_member's_sign": {"agree": 3, "disagree": 0}, "on_each_pair's_order": {"agree": 3, "disagree": 0}, "mean_difference": -56.5, "mean_absolute_difference_as_percent_of_the_mean_size": 42.7, "mean_absolute_difference_in_changes_between_members_as_percent_of_their_mean_size": 72.8}}}, {"quantity": "the monoclinic phase's static permittivity normal to the film, with its long axis (when stress-free) in the film's plane and its twofold axis in the film's plane", "methods_and_checks": ["DFT, for one domain at 0 K, from structures that the learned potential PET-MAD proposed. Each functional has its own relaxations. Against measurements, the static permittivity of stress-free cells in r²SCAN+rVV10 had errors of −31 to +145% (8 values) in HfO2 and its alloys and −11 to +27% (6 values) in ZrO2 and its alloys."], "members": [{"member": "2%", "r²SCAN+rVV10": 19.2, "r²SCAN": 19.6, "PBEsol": 20.3, "LDA": 19.4}, {"member": "3%", "r²SCAN+rVV10": 19.1, "r²SCAN": 19.6, "PBEsol": 20.2, "LDA": 19.3}], "agreement": {"margin": 0.2, "all methods": {"on_each_member's_sign": {"agree": 2, "disagree": 0}, "on_each_pair's_order": {"agree": 0, "disagree": 0, "too_close_to_tell": 1}}, "r²SCAN against r²SCAN+rVV10": {"on_each_member's_sign": {"agree": 2, "disagree": 0}, "on_each_pair's_order": {"agree": 0, "disagree": 0, "too_close_to_tell": 1}, "mean_difference": 0.45, "mean_absolute_difference_as_percent_of_the_mean_size": 2.3, "mean_absolute_difference_in_changes_between_members_as_percent_of_their_mean_size": null}, "PBEsol against r²SCAN+rVV10": {"on_each_member's_sign": {"agree": 2, "disagree": 0}, "on_each_pair's_order": {"agree": 0, "disagree": 0, "too_close_to_tell": 1}, "mean_difference": 1.1, "mean_absolute_difference_as_percent_of_the_mean_size": 5.7, "mean_absolute_difference_in_changes_between_members_as_percent_of_their_mean_size": null}, "LDA against r²SCAN+rVV10": {"on_each_member's_sign": {"agree": 2, "disagree": 0}, "on_each_pair's_order": {"agree": 0, "disagree": 0, "too_close_to_tell": 1}, "mean_difference": 0.2, "mean_absolute_difference_as_percent_of_the_mean_size": 1.0, "mean_absolute_difference_in_changes_between_members_as_percent_of_their_mean_size": null}}}]}